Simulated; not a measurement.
{"formula": "C18H15N3O", "space_group": "P2_1", "property": "spin–orbit splittings at the band edges", "method": {"name": "r²SCAN with spin–orbit coupling", "program": "dft", "known_error": "In our tests on 11 semiconductors with no atom heavier than tellurium, r²SCAN's split-off energies were typically 5% under the measured ones (in Carrier and Wei, arXiv:cond-mat/0403409), while its gaps are usually too narrow, and its spin splittings have had only one test against measurement (Sakano et al., arXiv:1205.3005)."}, "notes": ["The bands, and so the gap, were made self-consistent with spin–orbit coupling, with no atom moved.", "Coordinates of k are in the reciprocal axes of the conventional cell.", "The remaining notes are on the crystal's structure and ground state.", "In a crystal of molecules, the gap in r²SCAN+rVV10 was typically 35 to 45% narrower than by G₀W₀ in our tests."], "structure": {"cell": {"a": 9.164, "b": 5.56, "c": 14.129, "beta": 104.61}, "sites": [["C", "2a", 0.018, 0, 0.4211], ["C", "2a", 0.0424, 0.0724, 0.1666], ["C", "2a", 0.0674, 0.6179, 0.3554], ["C", "2a", 0.0862, 0.0846, 0.6839], ["C", "2a", 0.1205, 0.825, 0.4083], ["C", "2a", 0.1357, 0.4675, 0.619], ["C", "2a", 0.1788, 0.028, 0.0107], ["C", "2a", 0.1882, 0.2596, 0.6714], ["C", "2a", 0.1911, 0.8501, 0.0823], ["C", "2a", 0.2473, 0.9948, 0.9346], ["C", "2a", 0.2743, 0.6415, 0.0772], ["C", "2a", 0.2868, 0.8566, 0.4538], ["C", "2a", 0.3277, 0.7838, 0.9274], ["C", "2a", 0.3405, 0.6082, 1.0009], ["C", "2a", 0.3971, 0.7447, 0.85], ["C", "2a", 0.4204, 0.9454, 0.3215], ["C", "2a", 0.4607, 0.7038, 0.7861], ["C", "2a", 0.4672, 0.1606, 0.289], ["H", "2a", -0.0067, 0.0398, 0.2279], ["H", "2a", 0.0469, 0.602, 0.8999], ["H", "2a", 0.0585, 0.161, 0.4628], ["H", "2a", 0.1269, 0.9212, 0.7237], ["H", "2a", 0.1158, 0.2308, 0.1813], ["H", "2a", 0.1168, 0.1921, 0.0138], ["H", "2a", 0.1469, 0.4809, 0.3465], ["H", "2a", 0.2148, 0.6043, 0.6092], ["H", "2a", 0.2376, 0.1338, 0.8796], ["H", "2a", 0.308, 0.2332, 0.7023], ["H", "2a", 0.2856, 0.507, 0.1342], ["H", "2a", 0.3068, 0.944, 0.525], ["H", "2a", 0.3445, 0.6835, 0.4621], ["H", "2a", 0.4032, 0.4454, 0.9969], ["H", "2a", 0.4252, 0.7598, 0.3002], ["O", "2a", 0.1268, 0.8616, 0.1582], ["N", "2a", 0.3607, 0.0095, 0.3954], ["N", "2a", 0.368, 0.2484, 0.4095], ["N", "2a", 0.432, 0.3418, 0.3455]], "relaxed_in": "r²SCAN+rVV10", "starting_structure": "a measured one from the Crystallography Open Database"}, "values": {"r²SCAN_gap_without_the_coupling_eV": 3.12, "r²SCAN_gap_with_the_coupling_eV": 3.12, "valence_top_at": "zone-boundary point k = (0, 0, 0.5)", "conduction_bottom_at": "zone-boundary point k = (0.5, 0, 0)", "valence_spin_splitting_meV": 0, "valence_spin_splitting_coefficient_α_eV_Å": "under 0.05", "conduction_spin_splitting_meV": 0, "conduction_spin_splitting_coefficient_α_eV_Å": "under 0.05"}, "ground_state": {"method": "r²SCAN+rVV10", "program": "dft", "energy_above_hull_meV_per_atom": 279, "magnetic_order": "none"}, "notes_on_the_results": {"notes": ["Without the coupling, neither edge is a threefold level that lies clear of the other bands, so no split-off energy is given.", "Spins at the valence edge: the band's two branches lie within 1 meV of each other. Near the zone-boundary point k = (0, 0, 0.5) they have no splitting that is linear in k, or one with a coefficient under 0.05 eV Å.", "Spins at the conduction edge: the band's two branches lie within 1 meV of each other. Near the zone-boundary point k = (0.5, 0, 0) they have no splitting that is linear in k, or one with a coefficient under 0.05 eV Å.", "The remaining notes are on the crystal's structure and ground state.", "Its volume ends 6% smaller than in the measured structure from which it began. The calculation leaves out thermal and zero-point expansion."]}, "run_times": {"this_property": ["r²SCAN single point, 2 runs (74 atoms): 24 s (18 k-points) and 40 s (60 k-points) on 16 vCPUs (Intel Xeon).", "r²SCAN single point with band energies, 2 runs (74 atoms, 18 k-points): 27 s (bands at 43 k-points) and 53 s (bands at 29 k-points) on 16 vCPUs.", "r²SCAN+SOC single point with band energies (74 atoms, 18 k-points, with a search for the band edges over many further k-points): 6.0 min on 16 vCPUs (Intel Xeon).", "Together these used 2.3 vCPU-hours."]}}